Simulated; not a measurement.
{"formula": "Sr2TiPt4Ga3", "space_group": "P-4m2", "property": "plasma frequency and Fermi velocity", "method": {"name": "r²SCAN", "program": "The DFT code and BoltzTraP2 26.3.1", "known_error": "In our tests on 28 metals, its plasma frequencies missed the measured ones by 13% in the median and were mostly too high, most of all in the magnets Fe and FeSn, at 1.7 and 2.6 times the measured."}, "notes": ["BoltzTraP2 interpolated the bands from 2669 irreducible k-points. The sums over the Fermi surface are at 300 K, without spin–orbit coupling. The plasma frequency is Drude's, unscreened. All electrons are taken to have one mean free path λ, which isn't calculated. Correlations that make electrons heavier are left out.", "These are the figures of the magnetic order that is given, and can change much with that order."], "caution": "The crystal's structure or ground state is in some doubt; see the notes after the results.", "structure": {"cell": {"a": 4.21, "c": 11.088}, "sites": [["Sr", "2g", 0, 0.5, 0.2565], ["Ti", "1a", 0, 0, 0], ["Pt", "1c", 0.5, 0.5, 0.5], ["Pt", "1d", 0, 0, 0.5], ["Pt", "2g", 0, 0.5, 0.8628], ["Ga", "1b", 0.5, 0.5, 0], ["Ga", "2g", 0, 0.5, 0.6294]], "relaxed_in": "r²SCAN", "starting_structure": "a calculated one from the Alexandria database"}, "values": {"plasma_frequency_eV": 2.12, "rms_fermi_velocity_1e5_m_per_s": 3.04, "resistivity_times_mean_free_path_1e-16_ohm_m2": 37.5, "lowest_plasma_frequency_eV": 1.3, "highest_plasma_frequency_eV": 2.43, "resistivity_times_mean_free_path_along_best_axis_1e-16_ohm_m2": 28.7, "resistivity_times_mean_free_path_along_worst_axis_1e-16_ohm_m2": 96.9}, "ground_state": {"method": "r²SCAN", "program": "dft", "energy_above_hull_meV_per_atom": 33, "magnetic_order": "antiferromagnetic"}, "notes_on_the_results": {"notes": ["The plasma frequency is 2.43 eV in the ab plane and 1.30 along c, with a root mean square of 2.12. On their own k-mesh, these sums have 0.37 states per eV and atom at the Fermi level.", "The resistivity times λ is 28.7 × 10⁻¹⁶ Ω m² in the ab plane and 96.9 along c, with a harmonic mean of 37.5.", "The remaining notes are on the crystal's structure and ground state.", "DFT often gives a metal weak moments that the real one lacks, so this one's may not be real.", "Spin–orbit coupling takes the ground state's density of states at the Fermi level from 0.42 to 0.51 per eV per atom.", "Spin–orbit coupling takes the ground state's largest spin moment from 0.30 to 0.19 μB."]}, "run_times": {"this_property": ["r²SCAN single point with band energies, 19 runs (20 atoms, 243 k-points, spin-polarised): from 57 s (bands at 30 k-points) to 5.0 min (bands at 382 k-points) on 16 vCPUs (AMD EPYC), summing to 72 min.", "BoltzTraP2, band interpolation and Boltzmann transport, 6 runs (20 atoms, 20 bands): from 5 s (30 irreducible k-points) to 1.9 min (2,669 irreducible k-points) on 4 vCPUs (AMD EPYC), summing to 2.7 min.", "Together these used 20 vCPU-hours."]}}